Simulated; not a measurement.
{"formula": "Zr3Zn3N", "space_group": "Fd-3m", "property": "vacancy", "of": {"defect": "Zn vacancy", "site": ["Zn", "32e", 0.2051, 0.2051, 0.2051], "charge": 0}, "method": {"name": "r²SCAN supercell, relaxed in a fixed cell", "program": "dft", "known_error": "In 25 pure metals the vacancy's energy was 0.3 eV from the measured one on average and up to 1.1 eV off; no alloy or metallic compound was checked, and of magnetic compounds only two oxides, whose O vacancies were 0.3 and 0.9 eV too high."}, "notes": ["Those differ slightly, which adds to the error of any difference between the runs, and can by itself fail a check.", "It is in a supercell of 56 atoms that repeats every 8.5 Å.", "In the compound the chemical potential of Zn is at most its element's, and wherever it is lower, the vacancy costs less by as much.", "An element's sites are numbered in the order in which the structure lists them."], "caution": "Some of these results are doubtful; see the notes after them.", "structure": {"origin_choice": 2, "cell": {"a": 12.081}, "sites": [["Zr", "48f", 0.4377, 0.125, 0.125], ["Zn", "16c", 0, 0, 0], ["Zn", "32e", 0.2051, 0.2051, 0.2051], ["N", "16d", 0.5, 0.5, 0.5]], "relaxed_in": "r²SCAN", "starting_structure": "a calculated one from the Materials Project"}, "values": {"formation_energy_with_its_atom_put_in_its_element_eV": 2.24, "the_same_with_no_atom_moved_eV": 2.28, "element_as": "hcp Zn (space group P6_3/mmc)", "change_of_net_moment_muB": null}, "ground_state": {"method": "r²SCAN", "program": "dft", "energy_above_hull_meV_per_atom": 0, "magnetic_order": "none"}, "notes_on_the_results": {"notes": ["Of the sites that DFT relaxed, the cheapest is Zn2.", "Relaxing moves the nearest atoms: 6 Zn by 0.03 Å inwards on average; 3 Zr by 0.01 Å inwards on average.", "A learned potential (PET-OMat) gave DFT its first guesses, and found no other low minimum by pushing the atoms around this vacancy. Also relaxed: Zn1, 0.18 eV higher (its largest move is Zn's 0.06 Å). That comparison is only on the relaxation's coarser k-points.", "It came out with a moment of 2.2 μB, which isn't settled, since r²SCAN gives false moments to some non-magnetic metals."]}, "run_times": {"this_property": ["The learned potential PET-OMat, relaxations of a supercell with a vacancy (55 atoms, 2 defect positions): 33 s on 16 vCPUs (AMD EPYC).", "r²SCAN relaxation in a fixed cell, 5 runs (25 k-points): from 26 s (55 atoms, 4 steps) to 2.5 min (55 atoms, spin-polarised, 4 steps) on 16 vCPUs (AMD EPYC), summing to 5.8 min.", "r²SCAN single point, 11 runs: from 24 s (28 atoms, 400 k-points) to 6.8 min (55 atoms, 25 k-points, spin-polarised) on 16 vCPUs (AMD EPYC), summing to 30 min.", "r²SCAN single point (28 atoms, 50 k-points): 19 s on 4 vCPUs (AMD EPYC).", "r²SCAN single point (55 atoms, 200 k-points, spin-polarised): 90 min on 16 vCPUs (AMD EPYC).", "Together these used 34 vCPU-hours.", "Its runs, timed or not, include those on the perfect crystal, but not any shared ones behind its element's energy."]}}